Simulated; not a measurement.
{"material": "amorphous SiO₂/largely crystalline HfO₂ with an oxide layer of 50% Be and 50% V, at 10.9×10¹⁴ cations/cm²", "family": "thinner and thicker dipole layers between amorphous silica and largely crystalline hafnia", "design": {"dopant": "V", "codopant": "Be", "share": 50, "cations": 12}, "added_cations_1e14_per_cm2": {"Be": 5.44, "V": 5.44}, "method": "Learned potentials made this structure. NEP89 quenched the two films, and PET-MAD relaxed them, and then, with every mass set to 25 u, melted the middle of the stack at 5000 K, held it at 3200 K for 4.5 ps, cooled it to 1400 K in 9 ps and then to 100 K, and relaxed it. r²SCAN at 500 eV (PAW, Γ point, dipole correction) then relaxed it for up to 12 steps, towards 0.12 eV/Å. Atoms tagged 0 stayed where the potentials put them, and those tagged 2 moved as one body. The undoped stacks' and crystalline oxides' values were calculated beforehand in the DFT code, with the same PAW files. A threshold shift is the vacuum step of a blank, which is the same stack with a layer of HfO₂, less this stack's. The blank's layer has as many cations as this one. What HSE06 adds to the blank is taken from a blank with eight. No cell was tested for whether bonds still join the silica to the hafnia.", "check_against_measurements": "At this dose the method failed its check. With La, Al and Y, mean shifts from the blank were 0.37 V off, where predicting no shift gives 0.29, though the three came out in the measured order. From the stack with no layer, which wasn't the check's zero, they were 0.20 V off. The measured values were interpolated or scaled from other doses, and the other elements and quantities are unchecked at this one. No measured shift was compared for Be. No measured shift was compared for V.", "limits": "There is no silicon channel, gate metal or fixed charge, and the layer was put at the interface by hand. The potentials have no explicit long-range electrostatics. PET-MAD's energies favour large dipoles more than r²SCAN's do, so it probably exaggerates differences between layers. The slab's free faces can set its gap. The melt's height is fixed by an assumed volume for each oxide, which the added thickness mostly repeats.", "note": "This is one small glass. Its step scatters from glass to glass by 0.6 to 1.2 V, depending on the layer, so only the mean of many is a prediction. A state's shares are as the DFT code divides it among the atoms, and another division would give other shares.", "zero_of_the_shifts": "The blank only adds HfO₂ to HfO₂, which should shift nothing, yet its vacuum step lies 0.41 ± 0.05 V from that of the stack with no layer, for an unknown cause. So the zero of these shifts is unsure by about that much, and those from the blank were mostly more negative than the measured ones. This layer's mean shift is negative from the blank and positive from the stack with no layer, so the calculation doesn't show which way it moves a threshold.", "threshold_shift_of_all_cells_V": {"mean": -0.042, "standard_error": 0.078, "cells": 124, "mean_from_the_stack_with_no_layer": 0.357}, "r2SCAN": {"vacuum_step_hafnia_less_silica_eV": -2.792, "slab_gap_eV": 1.613, "highest_filled_state_shares": {"Si": 0.03, "O": 0.95, "Hf": 0.0, "V": 0.0, "Be": 0.02}, "lowest_empty_state_shares": {"Si": 0.0, "O": 0.24, "Hf": 0.03, "V": 0.73, "Be": 0.0}, "threshold_shift_V": 0.716, "largest_force_left_eV_per_angstrom": 0.063, "dopants": {"Be": {"effective_coordination_number": 3.41, "oxygen_bond_angstrom": 1.602, "share_of_its_oxygens_on_Si": 0.32, "share_of_its_oxygens_on_Hf": 0.63}, "V": {"effective_coordination_number": 3.94, "oxygen_bond_angstrom": 1.737, "share_of_its_oxygens_on_Si": 0.26, "share_of_its_oxygens_on_Hf": 0.67}}, "Si_O_Si_bridges": 41, "oxygens_on_one_Si": 14, "O_O_bonds": 0}, "structure_from_the_learned_potentials": {"cell_angstrom": [10.5, 10.5, 30.0], "elements": "Si Si Si O O Si O Si O O O O O Si O Si O Si O O O Si O O Si O O O O O Si Si Si O Si Si O Si O O O O Si O Si O O O O O Si Si O O O Si Si O O O Si O O Si O O O O O O O O Hf O O O Hf O O O O O O O O O O O Hf Hf O O O O Hf O Hf Hf Hf Hf Hf O O O O Hf O Hf O Hf Hf O O O O Hf O O Hf O Hf Hf Hf O O Hf Hf O Hf Hf O O O O Hf O O O O O O O O O O O V O V Be O Be O O Be O O O Be O O O V O O Be V O O Be O O O O V O V", "tags": "100000100111101010100010000011111100110000011010001111111110111101101000122212212212222111111221112121211212122211211122211221112212212111221221111111111111111111111111111111111", "positions_angstrom": [[1.184, 4.433, 17.412], [4.351, 6.326, 8.915], [2.448, 8.462, 8.066], [2.838, 4.144, 6.226], [7.627, 9.33, 5.368], [5.653, 1.527, 7.815], [5.075, 0.791, 9.134], [7.677, 0.293, 6.062], [6.146, 0.677, 6.496], [8.862, 5.582, 18.509], [5.286, 8.117, 12.069], [3.985, 6.434, 10.458], [1.819, 10.202, 13.337], [7.079, 5.138, 6.168], [4.232, 0.73, 13.318], [1.261, 4.443, 6.476], [2.32, 4.166, 10.351], [0.442, 7.311, 6.416], [3.373, 10.185, 11.017], [1.574, 8.473, 6.682], [0.241, 3.421, 5.674], [9.214, 2.897, 5.991], [8.841, 5.158, 12.297], [8.537, 1.519, 5.332], [8.112, 7.9, 5.998], [5.745, 7.101, 8.756], [7.882, 7.853, 7.619], [10.353, 6.924, 7.867], [10.316, 3.905, 10.562], [9.446, 0.259, 12.113], [0.088, 7.615, 9.385], [8.863, 10.107, 10.714], [7.743, 6.197, 11.686], [0.53, 6.252, 10.156], [7.291, 6.694, 8.608], [4.309, 4.074, 6.904], [7.822, 7.603, 12.509], [6.735, 8.835, 12.348], [3.362, 9.729, 8.414], [4.557, 2.524, 7.217], [8.149, 4.062, 5.607], [8.451, 0.153, 7.48], [8.473, 1.536, 8.349], [9.592, 8.735, 10.126], [3.546, 0.373, 9.522], [7.405, 5.312, 7.76], [1.419, 8.505, 9.298], [3.285, 7.091, 7.98], [7.002, 2.208, 8.418], [9.685, 7.836, 5.564], [2.883, 0.366, 12.396], [10.214, 4.258, 12.143], [7.981, 6.463, 10.067], [7.669, 0.95, 20.665], [10.155, 2.797, 12.867], [9.5, 1.385, 13.271], [2.452, 5.276, 13.568], [8.963, 0.932, 9.772], [0.397, 5.656, 16.675], [4.376, 4.826, 8.339], [4.789, 6.583, 11.839], [6.186, 5.704, 11.86], [5.005, 3.28, 11.874], [0.967, 4.712, 9.7], [0.984, 4.418, 8.095], [2.581, 1.63, 9.438], [8.286, 9.59, 15.994], [9.368, 2.627, 7.589], [10.138, 0.552, 14.56], [7.318, 6.586, 5.434], [1.026, 5.926, 5.838], [5.529, 4.662, 5.979], [1.956, 6.309, 20.747], [3.8, 6.379, 22.846], [6.287, 1.133, 24.605], [3.8, 9.879, 22.848], [2.196, 1.352, 17.314], [6.329, 6.38, 22.648], [1.082, 6.375, 22.669], [5.263, 4.479, 20.89], [6.286, 4.631, 24.602], [3.487, 1.126, 24.666], [3.152, 3.815, 13.915], [8.727, 8.127, 24.668], [1.041, 4.626, 24.625], [6.287, 8.136, 24.598], [9.056, 2.872, 22.854], [3.299, 2.388, 18.974], [9.423, 7.635, 18.785], [6.219, 9.957, 20.422], [7.767, 4.805, 20.711], [0.753, 1.344, 18.925], [6.09, 2.893, 18.707], [6.329, 9.886, 22.644], [2.338, 6.377, 24.249], [2.183, 9.891, 18.536], [1.315, 2.742, 20.452], [4.009, 4.362, 19.131], [10.174, 1.124, 23.148], [3.635, 8.402, 18.923], [7.58, 9.878, 24.233], [2.35, 8.353, 20.595], [1.083, 9.878, 22.668], [1.502, 10.376, 16.173], [6.869, 1.22, 15.979], [2.338, 2.875, 24.248], [5.434, 2.576, 14.517], [10.171, 4.624, 23.151], [0.288, 6.688, 19.886], [7.579, 6.377, 24.235], [2.338, 9.877, 24.249], [9.056, 9.875, 22.852], [5.979, 5.432, 18.462], [5.231, 1.343, 20.972], [6.331, 2.876, 22.646], [9.179, 0.809, 19.273], [4.688, 3.89, 16.802], [7.821, 7.67, 20.181], [7.579, 2.874, 24.234], [3.487, 8.127, 24.665], [4.918, 4.629, 23.129], [1.312, 10.15, 20.43], [6.268, 6.491, 20.37], [1.084, 2.871, 22.666], [3.802, 2.878, 22.85], [6.82, 2.879, 20.637], [5.424, 0.25, 14.976], [0.237, 8.229, 17.418], [4.917, 8.13, 23.127], [4.919, 1.129, 23.128], [9.236, 1.207, 17.235], [1.042, 8.128, 24.626], [8.725, 4.624, 24.666], [3.8, 6.45, 19.713], [10.172, 8.127, 23.151], [2.571, 5.056, 17.953], [9.971, 9.466, 19.736], [7.431, 9.994, 18.615], [1.043, 1.128, 24.626], [8.729, 1.123, 24.667], [10.372, 1.203, 21.08], [9.057, 6.376, 22.856], [3.486, 4.628, 24.664], [2.282, 6.006, 15.003], [7.824, 7.55, 17.28], [7.322, 9.689, 11.077], [1.392, 7.106, 16.072], [8.158, 1.82, 14.122], [9.271, 4.498, 19.7], [2.516, 2.679, 10.506], [0.418, 3.945, 18.792], [7.029, 2.575, 15.022], [2.562, 1.121, 20.94], [2.666, 7.912, 17.082], [3.908, 1.178, 20.028], [10.414, 4.38, 21.1], [2.568, 4.367, 20.646], [1.014, 5.027, 12.837], [1.445, 9.224, 17.267], [1.477, 3.05, 16.604], [8.639, 2.877, 19.439], [2.691, 1.995, 12.016], [8.642, 0.638, 15.77], [7.298, 3.794, 16.112], [4.491, 10.23, 19.395], [1.014, 10.039, 14.674], [6.758, 8.787, 17.453], [6.535, 9.777, 13.64], [5.263, 8.187, 21.064], [4.464, 2.728, 15.789], [5.564, 9.211, 16.255], [3.928, 1.348, 16.171], [3.648, 6.122, 12.885], [0.856, 8.194, 14.969], [4.175, 2.668, 13.049], [5.659, 8.029, 18.6], [6.27, 4.06, 17.421]]}, "structure_after_r2SCAN": {"cell_angstrom": [10.5, 10.5, 30.0], "elements": "Si Si Si O O Si O Si O O O O O Si O Si O Si O O O Si O O Si O O O O O Si Si Si O Si Si O Si O O O O Si O Si O O O O O Si Si O O O Si Si O O O Si O O Si O O O O O O O O Hf O O O Hf O O O O O O O O O O O Hf Hf O O O O Hf O Hf Hf Hf Hf Hf O O O O Hf O Hf O Hf Hf O O O O Hf O O Hf O Hf Hf Hf O O Hf Hf O Hf Hf O O O O Hf O O O O O O O O O O O V O V Be O Be O O Be O O O Be O O O V O O Be V O O Be O O O O V O V", "tags": "100000100111101010100010000011111100110000011010001111111110111101101000122212212212222111111221112121211212122211211122211221112212212111221221111111111111111111111111111111111", "positions_angstrom": [[1.098, 4.243, 17.24], [4.351, 6.326, 8.915], [2.448, 8.462, 8.066], [2.838, 4.144, 6.226], [7.627, 9.33, 5.368], [5.653, 1.527, 7.815], [5.076, 0.806, 9.143], [7.677, 0.293, 6.062], [6.146, 0.677, 6.496], [8.829, 5.385, 18.354], [5.274, 8.039, 12.069], [3.968, 6.395, 10.455], [1.737, 10.066, 13.208], [7.079, 5.138, 6.168], [4.158, 0.596, 13.274], [1.261, 4.443, 6.476], [2.289, 4.117, 10.378], [0.442, 7.311, 6.416], [3.387, 10.126, 10.966], [1.574, 8.473, 6.682], [0.241, 3.421, 5.674], [9.214, 2.897, 5.991], [8.821, 5.077, 12.285], [8.537, 1.519, 5.332], [8.112, 7.9, 5.998], [5.745, 7.101, 8.756], [7.882, 7.853, 7.619], [10.353, 6.924, 7.867], [10.286, 3.858, 10.524], [9.406, 0.148, 12.06], [0.105, 7.581, 9.377], [8.832, 10.041, 10.645], [7.733, 6.125, 11.668], [0.526, 6.217, 10.157], [7.291, 6.694, 8.608], [4.309, 4.074, 6.904], [7.807, 7.532, 12.493], [6.731, 8.758, 12.283], [3.362, 9.729, 8.414], [4.557, 2.524, 7.217], [8.149, 4.062, 5.607], [8.451, 0.153, 7.48], [8.473, 1.536, 8.349], [9.577, 8.688, 10.074], [3.552, 0.369, 9.501], [7.405, 5.312, 7.76], [1.433, 8.475, 9.311], [3.285, 7.091, 7.98], [7.002, 2.208, 8.418], [9.685, 7.836, 5.564], [2.831, 0.263, 12.328], [10.186, 4.174, 12.111], [7.972, 6.427, 10.065], [7.608, 0.756, 20.5], [10.126, 2.698, 12.814], [9.464, 1.286, 13.191], [2.455, 5.136, 13.507], [8.943, 0.906, 9.767], [0.299, 5.472, 16.526], [4.376, 4.826, 8.339], [4.784, 6.505, 11.826], [6.174, 5.623, 11.847], [4.976, 3.118, 11.746], [0.953, 4.679, 9.697], [0.984, 4.418, 8.095], [2.548, 1.592, 9.425], [8.188, 9.408, 15.844], [9.368, 2.627, 7.589], [10.088, 0.409, 14.464], [7.318, 6.586, 5.434], [1.026, 5.926, 5.838], [5.529, 4.662, 5.979], [1.955, 6.138, 20.569], [3.75, 6.187, 22.654], [6.237, 0.94, 24.413], [3.75, 9.686, 22.656], [2.135, 1.183, 17.139], [6.279, 6.187, 22.457], [1.032, 6.183, 22.478], [5.214, 4.304, 20.708], [6.236, 4.438, 24.411], [3.438, 0.933, 24.474], [3.17, 3.681, 13.842], [8.677, 7.935, 24.477], [0.992, 4.433, 24.434], [6.237, 7.943, 24.407], [9.006, 2.68, 22.662], [3.214, 2.204, 18.805], [9.405, 7.441, 18.627], [6.179, 9.752, 20.224], [7.726, 4.588, 20.552], [0.698, 1.142, 18.761], [5.956, 2.736, 18.551], [6.279, 9.694, 22.453], [2.289, 6.184, 24.057], [2.16, 9.719, 18.371], [1.268, 2.558, 20.268], [3.948, 4.165, 18.945], [10.124, 0.932, 22.957], [3.615, 8.226, 18.73], [7.53, 9.685, 24.041], [2.346, 8.174, 20.413], [1.033, 9.685, 22.476], [1.472, 10.183, 16.015], [6.831, 1.074, 15.896], [2.288, 2.682, 24.057], [5.424, 2.42, 14.4], [10.121, 4.432, 22.959], [0.294, 6.525, 19.71], [7.53, 6.184, 24.044], [2.288, 9.684, 24.058], [9.006, 9.683, 22.66], [5.986, 5.274, 18.28], [5.17, 1.156, 20.791], [6.281, 2.683, 22.454], [9.131, 0.604, 19.12], [4.642, 3.766, 16.621], [7.787, 7.464, 20.017], [7.529, 2.681, 24.043], [3.437, 7.934, 24.473], [4.868, 4.436, 22.938], [1.278, 9.96, 20.246], [6.22, 6.302, 20.187], [1.034, 2.678, 22.475], [3.752, 2.685, 22.658], [6.751, 2.675, 20.442], [5.38, 0.105, 14.889], [0.194, 8.078, 17.269], [4.867, 7.938, 22.935], [4.869, 0.936, 22.937], [9.217, 0.988, 17.089], [0.993, 7.935, 24.434], [8.676, 4.431, 24.475], [3.784, 6.261, 19.502], [10.122, 7.934, 22.959], [2.482, 4.858, 17.805], [9.926, 9.267, 19.596], [7.41, 9.794, 18.446], [0.993, 0.936, 24.434], [8.679, 0.931, 24.476], [10.325, 1.02, 20.899], [9.007, 6.184, 22.665], [3.436, 4.436, 24.472], [2.28, 5.807, 14.972], [7.806, 7.349, 17.108], [7.293, 9.593, 10.994], [1.317, 6.92, 15.939], [8.122, 1.7, 14.038], [9.192, 4.269, 19.519], [2.471, 2.629, 10.492], [0.345, 3.733, 18.62], [6.989, 2.412, 14.928], [2.521, 0.927, 20.763], [2.607, 7.744, 16.927], [3.859, 0.984, 19.842], [10.351, 4.178, 20.91], [2.522, 4.183, 20.479], [0.994, 4.916, 12.817], [1.433, 9.038, 17.112], [1.397, 2.869, 16.42], [8.542, 2.665, 19.21], [2.636, 1.9, 11.987], [8.579, 0.456, 15.635], [7.296, 3.641, 15.992], [4.468, 10.059, 19.196], [0.955, 9.902, 14.535], [6.748, 8.594, 17.272], [6.544, 9.731, 13.555], [5.205, 8.0, 20.879], [4.398, 2.6, 15.618], [5.502, 9.026, 16.125], [3.88, 1.226, 16.052], [3.646, 6.021, 12.872], [0.795, 7.969, 14.806], [4.17, 2.532, 12.95], [5.651, 7.859, 18.454], [6.224, 3.9, 17.255]]}, "run_times": ["melt and quench of 2 cells with the learned potential PET-MAD, 64 runs (177 atoms): 2,160 to 5,797 s each on 4 vCPUs (AMD EPYC, Intel Xeon).", "r²SCAN relaxation, 128 runs (177 atoms): 133 to 955 s each on 16 vCPUs (AMD EPYC, Intel Xeon).", "HSE06 single point, 4 runs (177 atoms): 702 to 1,275 s each on 16 vCPUs (AMD EPYC, Intel Xeon)."]}